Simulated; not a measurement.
{"formula": "VRh4Pt", "space_group": "Cmmm", "property": "electric field gradients and quadrupole couplings", "method": {"name": "r²SCAN", "program": "dft", "known_error": "These runs use's own PAW data, which differ from the ground state's."}, "notes": ["The gradients are for atoms at rest. Vzz is the tensor's principal value of largest size. A coupling is the size of eQVzz/h, for the isotope's tabulated quadrupole moment Q (Stone, IAEA, INDC(NDS)-0833, 2021). A site's number counts its element's sites in the structure's order.", "Spin–orbit coupling is left out, which can move the gradients at and beside Pt. In our tests it moved some heavy elements' by next to nothing, and Bi's in Bi₂Se₃ by over half.", "We haven't compared a gradient at Pt with measurement, so the known error doesn't cover it."], "caution": "Some of these results are doubtful; see the notes after them.", "values": {"sites": {"V": {"Vzz_1e21_V_per_m2": 1.16, "asymmetry": 0.34, "isotope": "51V", "quadrupole_coupling_size_MHz": 1.45, "highest_NQR_line_MHz": 0.308}, "Rh1": {"Vzz_1e21_V_per_m2": -1.95, "asymmetry": 0.49}, "Rh2": {"Vzz_1e21_V_per_m2": -0.94, "asymmetry": 0.04}, "Pt": {"Vzz_1e21_V_per_m2": -5.71, "asymmetry": 0.73, "Vzz_axis": "along b"}}}, "structure": {"cell": {"a": 3.799, "b": 11.324, "c": 3.848}, "sites": [["V", "2a", 0, 0, 0], ["Rh", "4i", 0, 0.3403, 0], ["Rh", "4j", 0, 0.167, 0.5], ["Pt", "2c", 0.5, 0, 0.5]], "relaxed_in": "r²SCAN", "starting_structure": "a calculated one from the Alexandria database"}, "ground_state": {"method": "r²SCAN", "program": "dft", "energy_above_hull_meV_per_atom": 5, "magnetic_order": "none"}, "notes_on_the_results": {"notes": ["By Löwdin's projections in the DFT code, Pt's d orbitals hold 8.81 electrons, and dxy + dx²−y² − (dxz + dyz)/2 − dz² is +0.03, with z along the axis of Vzz. These counts move charge from anions to cations, so they compare only between sites with like neighbours, and to about 0.03 electron. A positive imbalance makes Vzz more positive, but uneven p orbitals, which aren't counted, often outweigh it.", "The gradient at Pt is what is left of large parts that cancel.", "At V, Rh1 and Rh2, a coarser mesh of k-points may change the gradient by up to a quarter, or by 0.04 × 10²¹ V/m² where it is small."]}, "run_times": {"this_property": ["r²SCAN single point with electric field gradients (6 atoms, 4,500 k-points): 4.0 min on 4 vCPUs (Intel Xeon).", "r²SCAN single point with electric field gradients on a coarser k-mesh as a check (6 atoms, 2,304 k-points): 89 s on 4 vCPUs (Intel Xeon).", "r²SCAN single point (6 atoms, 972 k-points): 29 s on 4 vCPUs (AMD EPYC).", "Together these used 24 vCPU-minutes."]}}